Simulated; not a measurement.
{"formula": "VMo3Se8", "space_group": "P-6m2", "property": "plasma frequency and Fermi velocity", "method": {"name": "r²SCAN+rVV10", "program": "The DFT code and BoltzTraP2 26.3.1", "known_error": "In our tests on 28 metals, its plasma frequencies missed the measured ones by 13% in the median and were mostly too high, most of all in the magnets Fe and FeSn, at 1.7 and 2.6 times the measured."}, "notes": ["BoltzTraP2 interpolated the bands from 240 irreducible k-points. The sums over the Fermi surface are at 300 K, without spin–orbit coupling. The plasma frequency is Drude's, unscreened. All electrons are taken to have one mean free path λ, which isn't calculated. Correlations that make electrons heavier are left out.", "These are the figures of the magnetic order that is given, and can change much with that order.", "The remaining notes are on the crystal's structure and ground state.", "r²SCAN+rVV10 can give a metal moments that are too large, or that the real one lacks, and can choose the wrong order."], "caution": "Some of these results are doubtful; see the notes after them.", "values": {"plasma_frequency_eV": 0.26, "rms_fermi_velocity_1e5_m_per_s": 1.17, "resistivity_times_mean_free_path_1e-16_ohm_m2": 971, "lowest_plasma_frequency_eV": 0.07, "highest_plasma_frequency_eV": 0.31, "resistivity_times_mean_free_path_along_best_axis_1e-16_ohm_m2": 668, "resistivity_times_mean_free_path_along_worst_axis_1e-16_ohm_m2": null, "spin_polarisation_of_current_percent": -39}, "structure": {"cell": {"a": 3.315, "c": 26.051}, "sites": [["V", "1a", 0, 0, 0], ["Mo", "1d", "1/3", "2/3", 0.5], ["Mo", "2g", 0, 0, 0.2496], ["Se", "2g", 0, 0, 0.4365], ["Se", "2h", "1/3", "2/3", 0.0609], ["Se", "2i", "2/3", "1/3", 0.1862], ["Se", "2i", "2/3", "1/3", 0.3131]], "relaxed_in": "r²SCAN+rVV10", "starting_structure": "a calculated one, made by putting other elements into a structure from the Materials Project or the Crystallography Open Database and relaxing it with the learned potential PET-OMat"}, "ground_state": {"method": "r²SCAN+rVV10", "program": "dft", "energy_above_hull_meV_per_atom": 3, "magnetic_order": "ferromagnetic", "kind_of_order_is_decided_in_this_method": false}, "notes_on_the_results": {"notes": ["The plasma frequency is 0.31 eV in the ab plane and 0.07 along c, with a root mean square of 0.26.", "The resistivity times λ is 668 × 10⁻¹⁶ Ω m² in the ab plane and 10000 along c, with a harmonic mean of 971. A product of over 999 isn't given as a value, since it is only rough, and the k-mesh's noise can make it far too low.", "The mean plasma frequency is 0.14 eV for the majority spin and 0.21 eV for the minority spin, which add in squares. In these sums the two spins have 0.01 and 0.03 states per eV and atom, with root-mean-square velocities of 1.23 and 1.14 × 10⁵ m/s. With one relaxation time, the current's spin polarisation is 39%, in favour of the minority spin.", "A plasma frequency under 0.2 eV may be mostly the k-mesh's noise.", "In this method it has few carriers, whose number rests on a slight overlap of the bands, so these figures are only rough.", "The remaining notes are on the crystal's structure and ground state.", "The magnetic order is undecided, since the lowest states are too close to rank with confidence.", "The V ions lie on a symmetry axis and, by a rough count from the net moment, may have their d level partly filled, and no run started from a Jahn–Teller distortion that alternates from ion to ion. So r²SCAN+rVV10 could have missed a gap that needs such a distortion, or an order of the orbitals or charges.", "The ground state's bands, in r²SCAN+rVV10, touch or overlap only slightly, and that functional can close a real gap."]}, "run_times": {"this_property": ["r²SCAN+rVV10 single point with band energies, 5 runs (12 atoms, 450 k-points, spin-polarised): from 31 s (bands at 48 k-points) to 87 s (bands at 320 k-points) on 16 vCPUs (AMD EPYC), summing to 5.1 min.", "BoltzTraP2, band interpolation and Boltzmann transport, 3 runs (12 atoms, 8 bands): from 4 s (48 irreducible k-points) to 4 s (240 irreducible k-points) on 4 vCPUs (AMD EPYC), summing to 12 s.", "Together these used 82 vCPU-minutes."]}}